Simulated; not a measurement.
{"title": "A matched pair for the selective deposition of Ga₂O₃: GaCl₃, with aniline as the inhibitor, on TiN(100) and on SiO₂", "precursor": "GaCl₃ [gallium trichloride]", "inhibitor": "aniline", "co-reactant": "H₂O [water]", "series": ["Selective deposition: each precursor, after aniline, on two surfaces. The first is bare TiN(100), and the second is amorphous SiO₂ with 4.1 OH per nm²"], "method": "Plane-wave PAW DFT, on periodic slabs. Learned potentials quenched any glass and proposed the poses and paths, and r²SCAN+rVV10 refined the lowest, so it gives the structures, bond lengths and charges. The other functionals' energies are single points on those structures, with hybrids only where the slab has a gap. A lower pose or path may exist, and only a few sorts of first reaction were searched. On a layer those were up to three sorts at what is left of the surface, and one attack on the inhibitor.", "known_errors": "Such calculations failed our test of whether they predict a measured selectivity. A kinetic rule, which we fixed beforehand, turned their energies into a call of growth on one surface, on the other, or with no selectivity. It was right for 22 of 50 published cases (44%), where always saying “no selectivity” is right for 25. Of the 25 selective cases it got 6 and had 3 backwards, and it called 9 of the other 25 selective. Where all the functionals agreed it was right for 19 of 38. On 24 further cases it got 11, as does that same guess. This tests the slabs, the energies and that rule together, and says nothing of any one energy's accuracy. The simpler comparisons of rates that are given here weren't tested themselves, and neither they nor the methods' agreement should be read as a forecast of whether or where a film grows. Each surface is one small, ideal patch, which is taken to stay as it is. A rate is that of the most reactive site that was found, however scarce, so a face with few such sites can seem as reactive as one with many. Steps, grain boundaries, dirt, later reactions, the precursor's decomposition in the gas and the growth of nuclei are left out, so a ratio of first steps' rates isn't a film's selectivity. This method's transition states missed our check against measurements: r²SCAN+rVV10 put 18 of 19, mostly of small molecules on silicon and metals, lower against the gas than experiments do, and was off by 0.38 eV on average (76% of their mean size, or 3.7 decades in a rate at 250 °C), and rev-vdW-DF2 by 0.30 eV (59%). A second check judged r²SCAN+rVV10's mean errors by pass marks that we fixed beforehand. Its measurements are mostly of small molecules, and its desorptions mostly of weakly bound ones, near 200 K. The 55 free-energy barriers to desorption from metals were 22% off, mostly too high, which passes, but is no better than guessing one value for all (rev-vdW-DF2 was 30% off, mostly too low, and misses). Without Au and Ag r²SCAN+rVV10's error is 32%, which would miss. The 31 on bare oxides and graphite were 18% off, which passes (rev-vdW-DF2 was 29% off, and misses). The 20 prefactors of desorption were 1.5 decades off, mostly too high, which only just passes, but is no better than guessing one value for all. The 16 free-energy barriers to a first reaction on metals were 26% off, mostly too low, which misses (rev-vdW-DF2 was 26% off, mostly too low, and misses). The 14 free-energy barriers to a layer's decomposition on metals were 51% off, mostly too high, which misses, and is no better than guessing one value for all (rev-vdW-DF2 was 50% off, and misses). The worst was four times too high, in a perfect layer that left its fragments no free site, and 3 more layers gave no value. The 10 chances that a precursor reacts at a collision were 4.2 decades off, too high in 8, which misses, and is no better than guessing one value for all (rev-vdW-DF2 was 4.0 decades off, too high in 8, and misses). About half of those references are our estimates from the dose that saturates a face, whereas the calculation is for its best site. The 12 chances that H₂ or CH₄ reacts at a collision with a metal were 1.6 decades off, too high in 12, which passes (rev-vdW-DF2 was 1.0 decades off, too high in 10, and passes). The 43 full layers' densities were 27% off, which misses. On metals the outcome was right for 42 of 43 molecules that react on heating, and 18 of 27 that leave whole, which misses. Another 5 of its slowest cases hadn't ended. No rate was checked for a precursor of Mo, Ru or Hf, on a native oxide, or for any precursor on a layer. The SiO₂ slab isn't in its lowest form. The values here count from the slab as it was prepared, unless they say otherwise.", "definitions": "Energies are electronic ones, in eV, with no zero-point term. A binding energy, a top and a reaction energy count from the surface and the molecule apart, and are negative where they lie lower. A reaction's top is its highest saddle, or what stands in for one, and its products may lie higher still. Its barrier is that top above the whole molecule's bound state, as it's given. No barrier was searched between that state and the gas or a path's start, so the desorption barrier is taken as the binding's size. A reaction's values are those of the site where its path was followed, and its product may lie lower at another. A table of the fastest reaction's rates takes each method's own fastest at each temperature. But on a layer each reaction's way in from the gas was followed too, and gives the top where it's the harder step. A layer's loss counts from the intact layer, with any co-reactant apart. It's that of one of the better-held molecules, so a weaker one may go sooner, and the last ones later. A method that has no value for it is given r²SCAN+rVV10's in the fates. Those and the uptakes are a freshly dosed layer's, before any co-reactant. A star marks what is bound to the surface, and ·H a molecule or ligand that has taken up a hydrogen.", "rates": {"about": "Rates are by transition-state theory, from each named method's energies on r²SCAN+rVV10's structures, with a value for each temperature. The spread is the range of the methods' logarithms. rev-vdW-DF2 and optB88-vdW are close kin, so their agreement shows little. Gases are ideal, with their translation, rigid rotation, symmetry number and spin. Calculated vibrations are r²SCAN+rVV10's harmonic ones, of the whole molecule and of the surface's light atoms that it engages. A small imaginary one counts as real, and any under 50 cm⁻¹ is raised to that. Vibrations from the clean face are r²SCAN+rVV10's harmonic ones for the same sort of state without the inhibitor, so they leave out any entropy that crowding takes. Estimated vibrations come from a rule of ours, which turns a gas's rigid motions into soft vibrations and is fitted to calculated ones, so their prefactors are only typical ones. On 919 calculated states, most of them outside that fit, it misses the free energy's thermal part by 12% on average (about 13-fold in a rate at 280 °C), and by far more with bulky ligands, so it's shifted to match a like calculated state where there is one. Every site is taken to cover 0.2 nm², to match the calculated one, to ignore its neighbours and to trap each molecule that strikes it while it's empty. Desorption follows from that by detailed balance. “At once” marks a constant over kT/h, about 10¹³ s⁻¹, where this theory fails and no spread is given. A reaction's rate is how fast an unreacted site is converted for good, if that were its only reaction. A product can fall back until its by-product leaves, or until a further step uses it up, which is assumed to take a second. Only the time that a site spends unreacted is counted, so a rate can exceed that step's. A layer's group that leaves as a molecule counts as lost only once it's in the gas. An H atom that splits off an arriving molecule on a metal is assumed not to return. The rate includes the wait for a molecule, so it can't exceed the collisions, and methods that all reach that limit may still differ on the barrier. Tunnelling, other conformers and a weakly bound molecule's free gliding are left out, so the spread isn't the whole error. These are single steps on an ideal face, and not rates of growth.", "celsius": [150, 250, 350], "pressures_Pa": {"precursor": 10, "inhibitor": 100, "co-reactant": 100}}, "surfaces": {"TiN(100)": {"is": "bare TiN(100)", "work_function_eV": {"r²SCAN+rVV10": 2.79}}, "SiO₂": {"is": "amorphous SiO₂ with 4.1 OH per nm²", "note": "This is one patch of 1.5 nm² of one glass, whose sites differ from each other and from other patches'. It has strained small rings, and hollows about 5 Å deep.", "slab's_band_edges_from_the_vacuum_eV": {"r²SCAN+rVV10": {"highest_filled": -8.15, "lowest_empty": -1.93}, "HSE06-D3(BJ)": {"highest_filled": -9.09, "lowest_empty": -1.75}}}}, "precursor_on_the_clean_surfaces": {"TiN(100)": {"cell": "1.16 nm², 104 atoms before the gas, 3×3 k-points and 510 eV", "doubts": ["Some of these results are doubtful; see the notes after them."], "whole_molecule": {"held_by": "3 bonds between its Cl and the face's Ti", "shortest_distances_Å": {"its Cl to the face's Ti": 2.44}, "its_most_stretched_bond": "Ga–Cl, by 27%", "bader_charge_of_the_bound_molecule_e": -1.44, "binding_energy_eV": {"r²SCAN+rVV10": -3.41, "rev-vdW-DF2": -3.25, "optB88-vdW": -3.56, "spread": "0.31 eV (9%)"}, "vibrations": "calculated", "desorption": {"log10_prefactor_per_second_at_250_C": 16.2, "log10_rate_constant_per_second": {"r²SCAN+rVV10": [-23.3, -15.7, -10.6], "rev-vdW-DF2": [-21.4, -14.2, -9.3], "optB88-vdW": [-25.0, -17.1, -11.8], "spread": [2.9, 2.5]}}}, "fastest_reaction_by_r²SCAN+rVV10_at_250_C": {"equation": "GaCl₃ → GaCl₂* + Cl*", "doubts": ["Some of these results are doubtful; see the notes after them."], "sort": "scission of its Ga–Cl bond", "lengths_at_its_top_Å": {"Ga–Cl, parting": 4.33}, "bader_charge_of_the_gas's_atoms_at_its_end_e": -1.38, "barrier_eV": {"r²SCAN+rVV10": 0.36, "rev-vdW-DF2": 0.45, "optB88-vdW": 0.5, "spread": "0.14 eV (39%)"}, "top_eV": {"r²SCAN+rVV10": -3.05, "rev-vdW-DF2": -2.8, "optB88-vdW": -3.06, "spread": "0.26 eV (9%)"}, "reaction_energy_eV": {"r²SCAN+rVV10": -3.52, "rev-vdW-DF2": -3.26, "optB88-vdW": -3.54, "spread": "0.28 eV (8%)"}, "vibrations": "calculated", "log10_prefactor_per_second_at_250_C": 11.8, "notes_on_the_results": {"doubts": ["By r²SCAN+rVV10 at 250 °C its product mostly falls back, so its rate rests on the assumed further step, and would be higher if that is quicker, as when its parts move apart on the metal or one of them desorbs.", "One of its bonds parts where no saddle was located, so its saddle is that of another stage."]}}, "log10_rate_of_the_fastest_reaction_per_site_per_second": {"r²SCAN+rVV10": [1.0, 0.8, 0.6], "rev-vdW-DF2": [-0.2, -0.2, -0.2], "optB88-vdW": [-0.5, -0.5, -0.5], "spread": [1.5, 1.3, 1.1]}, "notes_on_the_results": {"doubts": ["The bound molecule has a bond far longer than in the gas (Ga–Cl, by 27%), so it's only loosely called whole."]}}, "SiO₂": {"cell": "1.45 nm², 101 atoms before the gas, 1×1 k-points and 540 eV", "whole_molecule": {"held_by": "1 bond between its Ga and the face's O and 1 hydrogen bond between its Cl and the face's H", "shortest_distances_Å": {"its Ga to the face's O": 1.99, "its Cl to the face's H": 2.29}, "its_most_stretched_bond": "Ga–Cl, by 4%", "bader_charge_of_the_bound_molecule_e": -0.07, "binding_energy_eV": {"r²SCAN+rVV10": -1.38, "rev-vdW-DF2": -1.14, "optB88-vdW": -1.25, "HSE06-D3(BJ)": -1.35, "ωB97M-V": -1.32, "spread": "0.24 eV (17%)"}, "vibrations": "calculated", "desorption": {"log10_prefactor_per_second_at_250_C": 16.9, "log10_rate_constant_per_second": {"r²SCAN+rVV10": [1.5, 6.5], "rev-vdW-DF2": [6.8, 8.4], "optB88-vdW": [3.0, 5.7, 7.5], "HSE06-D3(BJ)": [1.8, 6.7], "ωB97M-V": [2.2, 7.0]}}}, "fastest_reaction_by_r²SCAN+rVV10_at_250_C": {"equation": "O–H* + GaCl₃ → O–GaCl₂* + HCl", "sort": "exchange of its Cl with the face's O–H", "lengths_at_its_top_Å": {"O–H, parting": 1.38, "H–Cl, forming": 1.42, "Ga–O, forming": 1.86}, "barrier_eV": {"r²SCAN+rVV10": 0.8, "rev-vdW-DF2": 0.79, "optB88-vdW": 0.8, "HSE06-D3(BJ)": 0.89, "ωB97M-V": 0.94, "spread": "0.15 eV (19%)"}, "top_eV": {"r²SCAN+rVV10": -0.58, "rev-vdW-DF2": -0.35, "optB88-vdW": -0.45, "HSE06-D3(BJ)": -0.46, "ωB97M-V": -0.38, "spread": "0.23 eV (40%)"}, "reaction_energy_with_the_by_product_in_the_gas_eV": {"r²SCAN+rVV10": -0.2, "rev-vdW-DF2": -0.03, "optB88-vdW": -0.12, "HSE06-D3(BJ)": -0.16, "ωB97M-V": -0.19, "spread": "0.17 eV (85%)"}, "desorption_barrier_of_the_by_product_eV": {"r²SCAN+rVV10": 0.4, "rev-vdW-DF2": 0.33, "optB88-vdW": 0.37, "HSE06-D3(BJ)": 0.34, "ωB97M-V": 0.3, "spread": "0.10 eV (25%)"}, "vibrations": "calculated", "log10_prefactor_per_second_at_250_C": 11.9}, "log10_rate_of_the_fastest_reaction_per_site_per_second": {"r²SCAN+rVV10": [2.8, 4.1, 3.8], "rev-vdW-DF2": [2.7, 2.2], "optB88-vdW": [3.2, 3.0], "HSE06-D3(BJ)": [2.4], "ωB97M-V": [2.0, 3.0, 2.4]}}}, "inhibitor_on_the_clean_surfaces": {"TiN(100)": {"cell": "1.16 nm², 104 atoms before the gas, 3×3 k-points and 510 eV", "whole_molecule": {"held_by": "1 bond between its N and the face's Ti", "shortest_distances_Å": {"its N to the face's Ti": 2.37}, "bader_charge_of_the_bound_molecule_e": -0.05, "binding_energy_eV": {"r²SCAN+rVV10": -1.35, "rev-vdW-DF2": -1.16, "optB88-vdW": -1.31, "spread": "0.19 eV (14%)"}, "vibrations": "calculated", "desorption": {"log10_prefactor_per_second_at_250_C": 17.6, "log10_rate_constant_per_second": {"r²SCAN+rVV10": [2.8, 5.7, 7.6], "rev-vdW-DF2": [5.0, 7.5, 9.1], "optB88-vdW": [3.2, 6.0, 7.9], "spread": [2.2, 1.8, 1.5]}}}, "fastest_reaction_by_r²SCAN+rVV10_at_250_C": {"equation": "aniline → NHPh* + H*, by N–H scission, with the H going to the face's N", "doubts": ["Some of these results are doubtful; see the notes after them."], "sort": "scission of its N–H bond at the face's N", "lengths_at_its_top_Å": {"N–H, parting": 1.37, "H–N, forming": 1.25}, "bader_charge_of_the_gas's_atoms_at_its_end_e": -0.31, "barrier_eV": {"r²SCAN+rVV10": 0.86, "rev-vdW-DF2": 0.89, "optB88-vdW": 0.93, "spread": "0.07 eV (8%)"}, "reaction_energy_eV": {"r²SCAN+rVV10": -0.71, "rev-vdW-DF2": -0.42, "optB88-vdW": -0.57, "spread": "0.29 eV (41%)"}, "vibrations": "calculated and estimated", "log10_prefactor_per_second_at_250_C": 12.7, "notes_on_the_results": {"doubts": ["By r²SCAN+rVV10 at 250 °C its H could return within a second, so its rate holds only if that H is carried off."]}}, "other_reactions": [{"equation": "aniline → C₆H₆N* + H*, by C–H scission, on the face's metal atoms", "doubts": ["Some of these results are doubtful; see the notes after them."], "r²SCAN+rVV10": {"reaction_energy_eV": -0.55}, "notes_on_the_results": {"doubts": ["Its reaction energy is that of a lower form of the product, to which no way was calculated."]}}, {"equation": "aniline → C₆H₆N* + H*, by C–H scission, with the H going to the face's N", "r²SCAN+rVV10": {"reaction_energy_eV": -0.03}, "notes_on_the_results": {"doubts": ["At 250 °C its product mostly falls back."]}}]}, "SiO₂": {"cell": "1.45 nm², 101 atoms before the gas, 1×1 k-points and 540 eV", "whole_molecule": {"held_by": "1 hydrogen bond between its N and the face's H", "shortest_distances_Å": {"its N to the face's H": 1.73}, "bader_charge_of_the_bound_molecule_e": 0.11, "binding_energy_eV": {"r²SCAN+rVV10": -1.13, "rev-vdW-DF2": -1.03, "optB88-vdW": -1.3, "HSE06-D3(BJ)": -1.16, "ωB97M-V": -1.17, "spread": "0.27 eV (24%)"}, "vibrations": "calculated", "desorption": {"log10_prefactor_per_second_at_250_C": 17.4, "log10_rate_constant_per_second": {"r²SCAN+rVV10": [7.5, 9.0], "rev-vdW-DF2": [6.3, 8.5, 9.9], "optB88-vdW": [5.8, 7.7], "HSE06-D3(BJ)": [7.2, 8.8], "ωB97M-V": [7.1, 8.7]}}}, "fastest_reaction_by_r²SCAN+rVV10_at_250_C": {"equation": "OH* + aniline → NHPh* + H₂O", "doubts": ["Some of these results are doubtful; see the notes after them."], "sort": "condensation of its N–H with the face's O–H group", "lengths_at_its_top_Å": {"N–H, parting": 1.34, "O–H, parting": 1.34, "Si–N, forming": 1.85, "H–O, forming": 1.18}, "barrier_eV": {"r²SCAN+rVV10": 1.66, "rev-vdW-DF2": 1.54, "optB88-vdW": 1.68, "HSE06-D3(BJ)": 1.67, "ωB97M-V": 1.8, "spread": "0.26 eV (16%)"}, "desorption_barrier_of_the_by_product_eV": {"r²SCAN+rVV10": 0.5, "rev-vdW-DF2": 0.38, "optB88-vdW": 0.46, "HSE06-D3(BJ)": 0.39, "ωB97M-V": 0.47, "spread": "0.12 eV (24%)"}, "vibrations": "calculated", "log10_prefactor_per_second_at_250_C": 11.8, "notes_on_the_results": {"doubts": ["An approximate top stands in for its transition state, so its rate is rough.", "Its top is a saddle that a separate search of ours found, and wasn't converged again here."]}}, "other_reactions": [{"equation": "aniline → NHPh* + H*, by N–H scission, opening one of the face's Si–O bonds", "r²SCAN+rVV10": {"reaction_energy_eV": -0.46}, "notes_on_the_results": {"doubts": ["At 250 °C its product mostly falls back."]}}]}}, "inhibitor_layers": {"TiN(100)": {"form": "a layer of C₆H₆N from aniline, held by N–Ti bonds (aniline → C₆H₆N* + ½ H₂)", "doubts": ["Some of these results are doubtful; see the notes after them."], "molecules_in_the_cell": 8, "height_Å": 6.5, "bonds_to_the_face": {"N–Ti": {"for_each_molecule": 1.0, "mean_Å": 1.97}}, "share_of_the_face_hidden_from_above": 0.92, "widest_opening_from_above_Å": 0.9, "widest_opening_with_one_missing_Å": 2.0, "energy_of_adding_the_first_eV": {"r²SCAN+rVV10": -1.27, "rev-vdW-DF2": -0.99, "optB88-vdW": -1.19, "spread": "0.28 eV (22%)"}, "loss_by_H₂O": {"equation": "C₆H₆N* + H₂O → aniline + OH*", "top_eV": {"r²SCAN+rVV10": -1.15, "rev-vdW-DF2": -0.99, "optB88-vdW": -1.0, "spread": "0.16 eV (14%)"}, "note": "In r²SCAN+rVV10 its top is crossed far faster than this, and the rate is set by the escape of what leaves.", "reaction_energy_with_the_by_product_adsorbed_eV": {"r²SCAN+rVV10": -1.43, "rev-vdW-DF2": -1.23, "optB88-vdW": -1.3, "spread": "0.20 eV (14%)"}, "reaction_energy_with_the_by_product_in_the_gas_eV": {"r²SCAN+rVV10": 0.3, "rev-vdW-DF2": 0.34, "optB88-vdW": 0.52, "spread": "0.22 eV (73%)"}, "the_same_with_the_product_settled_to_a_lower_form_which_the_rates_do_not_use_eV": {"r²SCAN+rVV10": 0.02, "rev-vdW-DF2": 0.1, "optB88-vdW": 0.26, "spread": "0.24 eV"}, "vibrations": "calculated"}, "notes_on_the_results": {"doubts": ["The program warned of the cell with 4 molecules (density in vacuum).", "The program warned of the cell with 5 molecules (density in vacuum).", "The program warned of the cell with 6 molecules (density in vacuum).", "The program warned of the cell with 7 molecules (density in vacuum).", "The program warned of the cell with 8 molecules (density in vacuum).", "The program warned of the cell with 9 molecules (density in vacuum).", "The program warned of the layer with a hole (density in vacuum)."]}}, "SiO₂": {"form": "a layer of C₆H₆N from aniline, held by N–Si bonds, in place of some of the face's OH (aniline + OH* → C₆H₆N* + H₂O)", "molecules_in_the_cell": 5, "molecules_per_nm2": 3.4, "bonds_to_the_face": {"N–Si": {"mean_Å": 1.7}}, "hydrogen_bonds": {"the face's O–H to its N": {"for_each_molecule": 0.2, "mean_Å": 1.78}, "its N–H to the face's O": {"for_each_molecule": 0.2, "mean_Å": 2.17}}, "share_of_the_face_hidden_from_above": 0.81, "widest_opening_from_above_Å": 3.2, "widest_opening_with_one_missing_Å": 4.3, "energy_of_adding_the_first_eV": {"r²SCAN+rVV10": 0.11, "rev-vdW-DF2": 0.12, "optB88-vdW": -0.07, "HSE06-D3(BJ)": -0.05, "ωB97M-V": 0.0, "spread": "0.19 eV (173%)"}, "notes_on_the_results": {"doubts": ["By r²SCAN+rVV10 this form wouldn't be taken up in 100 s at 100 Pa and then stay for a second, between 100 and 300 °C, so the layer may not form.", "At 200 °C, with the inhibitor at 100 Pa and what it gives off at 0.1 Pa, this layer's free energy is about 0.4 eV a cell above that of a layer of 1 molecule, by r²SCAN+rVV10 and a lone molecule's thermal terms. So it would fill only with more of the inhibitor, or less of that gas."]}}}, "precursor_on_a_full_layer": {"TiN(100)": {"cell": "1.78 nm², with 264 atoms in the slab and its layer, 2×2 k-points and a cutoff of 510 eV", "whole_molecule": {"held_by": "bonding of its Ga to an inhibitor's C", "shortest_distances_Å": {"its Ga to an inhibitor's C": 2.17}, "height_of_its_Ga_above_the_undisturbed_layer's_highest_heavy_atom_Å": 1.7, "bader_charge_of_the_bound_molecule_e": -0.27, "binding_energy_eV": {"r²SCAN+rVV10": -0.96, "rev-vdW-DF2": -0.77, "optB88-vdW": -0.94, "spread": "0.19 eV (20%)"}, "vibrations": "estimated", "desorption": {"log10_prefactor_per_second_at_250_C": 17.5, "log10_rate_constant_per_second": {"r²SCAN+rVV10": [6.7, 8.8, 10.2], "rev-vdW-DF2": [8.9, 10.6, 11.7], "optB88-vdW": [6.9, 9.0, 10.3], "spread": [2.2, 1.8, 1.5]}}}, "fastest_reaction_by_r²SCAN+rVV10_at_250_C": {"equation": "[C₆H₆N]* + GaCl₃ → Cl* + [C₆H₆N]GaCl₂, where the inhibitor's group is in square brackets", "doubts": ["Some of these results are doubtful; see the notes after them."], "sort": "an attack at the N that anchors the inhibitor, with a ligand going to the face's Ti", "lengths_at_its_top_Å": {"Ga–Cl, parting": 2.33, "Ga–N, forming": 2.89, "Cl–Ti, forming": 2.63}, "barrier_eV": {"r²SCAN+rVV10": 1.51, "rev-vdW-DF2": 1.6, "optB88-vdW": 1.58, "spread": "0.09 eV (6%)"}, "top_eV": {"r²SCAN+rVV10": 0.56, "rev-vdW-DF2": 0.83, "optB88-vdW": 0.64, "spread": "0.27 eV (48%)"}, "reaction_energy_with_the_by_product_in_the_gas_eV": {"r²SCAN+rVV10": 0.23, "rev-vdW-DF2": 0.21, "optB88-vdW": 0.36, "spread": "0.15 eV (65%)"}, "vibrations": "estimated", "log10_prefactor_per_second_at_250_C": 13.1, "notes_on_the_results": {"doubts": ["Its saddle wasn't followed down to the reactants and the products.", "The surface without what leaves was built afresh from the undisturbed layer, which gave a lower form than the search's own. No path to that form was searched.", "In that form its ligand is on a like atom near the one that its path reached."]}}, "log10_rate_of_the_fastest_reaction_per_site_per_second": {"r²SCAN+rVV10": [-7.9, -6.5, -5.5], "rev-vdW-DF2": [-11.2, -9.1, -7.7], "optB88-vdW": [-8.9, -7.3, -6.2], "spread": [3.3, 2.6, 2.2]}}, "SiO₂": "It wasn't calculated, since this layer isn't shown to stay at any of these temperatures, by any of the methods."}, "precursor_on_a_layer_with_one_molecule_missing": {"TiN(100)": {"cell": "1.78 nm², with 251 atoms in the slab and its layer, 2×2 k-points and a cutoff of 510 eV", "not_searched": ["No further reaction was searched, since in the learned potential the precursor reacts freely with the face itself."], "whole_molecule": {"held_by": "bonding of its Ga to an inhibitor's C and bonding of its Cl to the face's Ti", "shortest_distances_Å": {"its Cl to the face's Ti": 2.63, "its Ga to an inhibitor's C": 2.08}, "height_of_its_Ga_above_the_undisturbed_layer's_highest_heavy_atom_Å": -1.8, "bader_charge_of_the_bound_molecule_e": -0.31, "binding_energy_eV": {"r²SCAN+rVV10": -1.79, "rev-vdW-DF2": -1.53, "optB88-vdW": -1.75, "spread": "0.26 eV (15%)"}, "vibrations": "estimated", "desorption": {"log10_prefactor_per_second_at_250_C": 17.5, "log10_rate_constant_per_second": {"r²SCAN+rVV10": [0.8], "rev-vdW-DF2": [-0.1, 3.2, 5.5], "optB88-vdW": [-2.7, 1.2, 3.8]}}}, "fastest_reaction_by_r²SCAN+rVV10_at_250_C": {"equation": "GaCl₃ → GaCl₂* + Cl*", "doubts": ["Some of these results are doubtful; see the notes after them."], "sort": "scission of its Ga–Cl bond", "reaction_energy_eV": {"r²SCAN+rVV10": -2.46, "rev-vdW-DF2": -2.27, "optB88-vdW": -2.6, "spread": "0.33 eV (13%)"}, "vibrations": "from the clean face and estimated", "notes_on_the_results": {"doubts": ["A constrained structure stands in for its transition state, so its rate is rough.", "No top was located before its product, and none is given. A constrained structure beyond that product stands in for one in its rates, which would be about the same without it."]}}, "log10_rate_of_the_fastest_reaction_per_site_per_second": {"r²SCAN+rVV10": [4.3, 4.2, 4.2], "rev-vdW-DF2": [4.3, 4.2, 4.2], "optB88-vdW": [4.3, 4.2, 4.2], "spread": [0.0, 0.0, 0.0]}}, "SiO₂": "It wasn't calculated, since this layer isn't shown to stay at any of these temperatures, by any of the methods."}, "comparison": {"about": "These are calculated steps on ideal slabs, and no forecast of whether or where a film grows, even where the methods agree. A rule that we built on such steps called 22 of 50 published cases of selective deposition rightly (44%), where always saying “no selectivity” gets 25. What follows comes from the same states as the rates above. The precursor's uptake is how often an empty site gains it for at least a second. Where the bound molecule stays that long, every collision is assumed to count, less any that a calculated saddle before that state turns back. Otherwise it's the collisions times the chance of its likeliest reaction that leaves its central atom there. It has a range where a product can fall back or carry that atom off, or where the whole molecule, if it ignored its neighbours, would fill most sites but leaves within a second, as the further step that uses that state up takes a second or no time. Where r²SCAN+rVV10 has a by-product leave within that second, its calculated exit is the further step, and gives no range. By our own criterion the inhibitor stays where a lone molecule takes the layer's form within 100 s at 100 Pa, and then can't return to the gas within a second. A form that loses an H to a metal, or an acidic one to a bare metallic nitride's N or a metal's adsorbed O (whose hop to the metal is assumed), stays instead unless it's over 0.2 eV uphill in free energy, with that H adsorbed or gone as H₂ at 0.1 Pa, and always where we lack the H's energy. The layer is then taken to be complete, unless heat removes one of its molecules, or takes one over the top of a scission on a metal (other than a β hydrogen's), within a second, which may only thin it, and the precursor then has no rate. Nor has it where a form that wouldn't last crosses such a top, or loses one of two fragments other than H, sooner than it returns to the gas. Otherwise, where no form stays the surface is taken to be clean, though a few molecules may still break there, and where only another form does, whose layer wasn't calculated, the precursor has no rate. A layer is full by our own cut-off on what a further molecule gains, and a missing molecule's site is as it was before the inhibitor came. Further bonds, cross-links and reactions of a molecule's leftover ligands are left out, and only a few sorts of loss were searched. A form that has given off a by-product is assumed not to return, though on a hydroxylated oxide it might, by taking a neighbouring OH's proton.", "the_inhibitor's_fate": {"TiN(100)": {"note": "These leave out its decomposition, which has no calculated rate.", "r²SCAN+rVV10": ["stays unless it decomposes", "stays unless it decomposes", "stays unless it decomposes"], "rev-vdW-DF2": ["stays unless it decomposes", "stays unless it decomposes", "stays unless it decomposes"], "optB88-vdW": ["stays unless it decomposes", "stays unless it decomposes", "stays unless it decomposes"]}, "SiO₂": {"r²SCAN+rVV10": ["reacts too slowly to stay", "reacts too slowly to stay", "reacts too slowly to stay"], "rev-vdW-DF2": ["reacts too slowly to stay", "reacts too slowly to stay", "reacts too slowly to stay"], "optB88-vdW": ["reacts too slowly to stay", "reacts too slowly to stay", "reacts too slowly to stay"], "HSE06-D3(BJ)": ["reacts too slowly to stay", "reacts too slowly to stay", "reacts too slowly to stay"], "ωB97M-V": ["reacts too slowly to stay", "reacts too slowly to stay", "reacts too slowly to stay"]}}, "log10_of_the_precursor's_uptake_on_TiN(100)_over_that_on_SiO₂": {"without the inhibitor": {"r²SCAN+rVV10": [0.0, 0.1, 0.4], "rev-vdW-DF2": [1.0, 1.5, 2.0], "optB88-vdW": [0.2, 0.6, 1.2], "spread": [1.0, 1.4, 1.6]}}, "at_250_C": {"without the inhibitor": "By r²SCAN+rVV10, on TiN(100) the precursor binds by 3.4 eV and stays, and is assumed to be taken up at every collision, which is an upper limit, as any barrier on its way in is left out. On TiN(100) its bound state already has a bond far longer than in the gas, and so is partly reacted. On SiO₂ the precursor is taken up by reacting (O–H* + GaCl₃ → O–GaCl₂* + HCl), at about 10^4 s⁻¹. Its calculated uptake is within tenfold on the two by r²SCAN+rVV10 and optB88-vdW, but at least tenfold faster on TiN(100) by rev-vdW-DF2. It's over 1 s⁻¹ on both by all 3 methods."}}, "run_times": {"about": "Measured hours of all the calculations that this pair draws on, most of which other records share. A card is a GPU.", "programs": ["dft", "dft", "PET-MAD-S 1.6.0", "dft-python", "simple-dftd3 1.7"], "r²SCAN+rVV10": {"core_hours": 1144.22}, "rev-vdW-DF2": {"core_hours": 149.59}, "optB88-vdW": {"core_hours": 208.41}, "HSE06-D3(BJ)": {"core_hours": 14.21, "card_hours": 0.09}, "ωB97M-V": {"core_hours": 22.92, "card_hours": 0.16}, "searches, and other runs": {"core_hours": 624.34, "card_hours": 0.23}}}